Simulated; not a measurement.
{"material": "amorphous SiO₂/largely crystalline HfO₂ with an oxide layer of Mo", "family": "dipole layers between amorphous silica and largely crystalline hafnia", "design": {"dopant": "Mo", "codopant": null, "share": 50}, "added_cations_1e14_per_cm2": {"Mo": 7.26}, "method": "Learned potentials made this structure. NEP89 quenched the two films, and PET-MAD relaxed them, and then, with every mass set to 25 u, melted the middle of the stack at 5000 K, held it at 3200 K for 4.5 ps, cooled it to 1400 K in 9 ps and then to 100 K, and relaxed it. r²SCAN at 500 eV (PAW, Γ point, dipole correction) then relaxed it for up to 12 steps, towards 0.12 eV/Å. Atoms tagged 0 stayed where the potentials put them, and those tagged 2 moved as one body. The undoped stacks' and crystalline oxides' values were calculated beforehand in the DFT code, with the same PAW files. A threshold shift is the vacuum step of a blank, which is the same stack with a layer of HfO₂, less this stack's.", "check_against_measurements": "This method missed its check: for six elements, differences between mean shifts were 0.32 V off, where 0.25 was allowed and predicting no change gives 0.44. That supports a large change's direction, and not its size. The other quantities are unchecked. No measured shift was compared for Mo.", "limits": "There is no silicon channel, gate metal or fixed charge, and the layer was put at the interface by hand. The potentials have no explicit long-range electrostatics. PET-MAD's energies favour large dipoles more than r²SCAN's do, so it probably exaggerates differences between layers. The slab's free faces can set its gap. The melt's height is fixed by an assumed volume for each oxide, which the added thickness mostly repeats.", "note": "This is one small glass. Its step scatters from glass to glass by 0.6 to 1.2 V, depending on the layer, so only the mean of many is a prediction. A state's shares are as the DFT code divides it among the atoms, and another division would give other shares.", "zero_of_the_shifts": "The blank only adds HfO₂ to HfO₂, which should shift nothing, yet its vacuum step lies 0.26 ± 0.05 V from that of the stack with no layer, for an unknown cause. So the zero of these shifts is unsure by about that much, and those from the blank were mostly more negative than the measured ones. This layer's mean shift is negative from the blank and positive from the stack with no layer, so the calculation doesn't show which way it moves a threshold.", "threshold_shift_of_all_cells_V": {"mean": -0.252, "standard_error": 0.083, "cells": 124, "mean_from_the_stack_with_no_layer": 0.008}, "r2SCAN": {"vacuum_step_hafnia_less_silica_eV": -1.755, "slab_gap_eV": 1.712, "highest_filled_state_shares": {"O": 0.94, "Si": 0.0, "Hf": 0.06, "Mo": 0.0}, "lowest_empty_state_shares": {"O": 0.36, "Si": 0.0, "Hf": 0.01, "Mo": 0.63}, "threshold_shift_V": 0.34, "largest_force_left_eV_per_angstrom": 0.109, "dopants": {"Mo": {"effective_coordination_number": 4.22, "oxygen_bond_angstrom": 1.808, "share_of_its_oxygens_on_Si": 0.06, "share_of_its_oxygens_on_Hf": 0.52}}, "Si_O_Si_bridges": 47, "oxygens_on_one_Si": 2, "O_O_bonds": 0}, "structure_from_the_learned_potentials": {"cell_angstrom": [10.5, 10.5, 31.0], "elements": "O O O O O Si Si O Si Si Si O Si Si O O O Si O Si Si O O Si Si Si O O O O O Si O O O O O O O O Si O O O Si O O O O O O O O Si O O O Si Si O Si Si Si O Si O Si O O O O O Hf O O O Hf O Hf O O O O O O O Hf O O O Hf Hf O O O O Hf O O O O O O Hf Hf O Hf O Hf O O Hf O O Hf Hf O O Hf O Hf O Hf O Hf O Hf O O Hf O Hf O O Hf O O O O O O O Hf Hf O O O O O Mo Mo Mo O O O O Mo O Mo Mo O O O O O O O O O O O Mo Mo O O O", "tags": "10101100000011110010110100110001001100111010000101011100101101001011011021122222121211221221222121211111111222211122211221121112221212122121121111111111111111111111111111111111", "positions_angstrom": [[0.508, 5.399, 12.178], [6.463, 9.793, 5.36], [8.313, 5.94, 12.315], [7.145, 3.904, 5.741], [5.655, 5.26, 12.404], [9.336, 0.774, 9.128], [5.062, 9.721, 6.198], [4.737, 3.018, 6.284], [2.286, 0.317, 6.278], [1.471, 7.931, 7.547], [6.609, 5.971, 8.633], [3.157, 4.156, 8.014], [2.108, 5.555, 11.902], [9.653, 5.889, 11.403], [1.222, 8.101, 9.11], [3.057, 4.462, 12.621], [5.326, 6.929, 8.259], [5.747, 4.28, 6.476], [2.57, 6.986, 12.463], [3.699, 2.698, 7.474], [0.283, 8.643, 10.294], [4.866, 3.118, 11.221], [3.79, 0.089, 5.642], [4.634, 4.04, 12.557], [8.681, 3.822, 6.309], [6.807, 9.943, 8.627], [9.903, 9.951, 9.897], [4.085, 8.446, 10.892], [4.597, 8.189, 6.088], [6.177, 4.528, 8.027], [0.676, 4.201, 8.653], [3.933, 2.169, 10.271], [8.748, 3.639, 7.929], [8.982, 10.395, 5.421], [6.18, 9.916, 18.032], [6.796, 5.94, 10.197], [1.889, 9.407, 6.989], [8.011, 6.479, 7.913], [9.76, 2.176, 9.84], [7.697, 0.726, 9.108], [2.15, 4.216, 9.277], [4.516, 2.015, 8.693], [5.018, 3.435, 14.007], [9.978, 0.842, 7.637], [9.97, 1.032, 6.021], [5.452, 10.163, 7.737], [8.366, 7.775, 5.598], [2.458, 2.853, 10.109], [2.732, 6.909, 7.294], [1.375, 9.055, 11.405], [0.962, 0.732, 5.414], [5.918, 6.511, 14.822], [3.678, 0.862, 11.201], [2.796, 8.477, 11.912], [9.45, 2.54, 5.662], [2.49, 1.681, 7.151], [6.394, 7.702, 12.107], [7.912, 9.303, 5.939], [5.634, 8.838, 11.27], [6.466, 9.068, 9.914], [9.066, 6.73, 6.653], [6.8, 6.18, 11.788], [4.341, 6.862, 6.949], [4.889, 5.607, 6.044], [4.191, 0.245, 12.642], [9.337, 5.275, 5.971], [9.739, 3.675, 9.197], [5.658, 10.149, 12.233], [0.046, 7.358, 6.983], [2.351, 5.469, 10.282], [9.309, 4.764, 10.291], [7.828, 9.237, 7.573], [9.627, 9.449, 24.1], [10.408, 9.233, 21.899], [7.506, 7.933, 20.249], [0.24, 0.7, 23.82], [6.958, 7.699, 25.191], [5.807, 2.449, 25.63], [4.368, 2.447, 24.111], [2.999, 9.441, 25.573], [1.618, 8.21, 17.64], [0.555, 5.95, 25.636], [1.778, 6.289, 21.957], [5.808, 5.953, 25.63], [0.892, 4.598, 19.721], [6.82, 2.811, 21.569], [6.959, 4.2, 25.196], [2.998, 5.944, 25.584], [1.668, 2.238, 21.448], [0.24, 4.198, 23.824], [9.624, 2.45, 24.103], [1.872, 8.25, 21.843], [2.962, 0.698, 23.625], [5.487, 4.197, 23.814], [2.999, 2.44, 25.589], [5.0, 7.659, 19.824], [9.626, 5.95, 24.099], [7.424, 8.744, 15.699], [0.555, 2.447, 25.64], [1.744, 10.361, 20.438], [3.187, 6.206, 18.157], [10.167, 7.248, 19.552], [2.37, 7.762, 19.968], [1.056, 6.395, 18.574], [9.215, 8.783, 20.286], [9.957, 9.788, 15.269], [0.05, 1.096, 20.688], [5.489, 7.696, 23.805], [4.37, 5.946, 24.11], [2.965, 7.685, 23.624], [8.246, 2.453, 25.568], [6.165, 7.472, 21.601], [3.587, 9.404, 22.026], [4.566, 6.059, 22.041], [1.707, 7.695, 25.209], [1.706, 4.194, 25.216], [8.215, 4.199, 23.611], [6.41, 9.388, 22.237], [5.171, 4.249, 21.286], [8.215, 0.704, 23.611], [6.956, 0.7, 25.194], [6.918, 5.555, 21.586], [6.988, 4.054, 18.118], [8.246, 9.45, 25.561], [1.231, 4.483, 21.789], [4.357, 2.446, 22.065], [3.294, 0.855, 21.378], [2.963, 4.187, 23.632], [0.556, 9.447, 25.637], [4.372, 9.446, 24.102], [0.723, 1.99, 18.991], [1.708, 0.695, 25.212], [6.371, 2.027, 18.462], [0.243, 7.7, 23.815], [8.387, 4.201, 21.364], [5.807, 9.449, 25.623], [8.247, 5.953, 25.563], [9.844, 5.465, 21.974], [8.217, 7.697, 23.608], [5.287, 0.493, 20.422], [0.271, 5.522, 16.944], [5.485, 0.699, 23.809], [6.924, 0.741, 21.785], [1.514, 10.068, 18.252], [8.421, 4.078, 19.416], [4.873, 7.83, 16.99], [2.575, 3.68, 17.641], [8.453, 0.456, 17.226], [8.537, 0.343, 20.775], [0.465, 1.049, 15.016], [5.222, 0.701, 18.549], [3.731, 7.813, 18.651], [5.569, 4.46, 19.376], [9.869, 7.392, 10.795], [10.182, 10.039, 19.035], [0.679, 2.917, 15.323], [10.002, 4.231, 15.936], [8.721, 3.484, 16.844], [8.297, 10.445, 15.655], [5.323, 2.062, 15.292], [4.233, 1.139, 13.959], [4.446, 1.367, 16.71], [3.136, 4.165, 20.517], [6.116, 3.324, 16.251], [9.118, 1.442, 14.712], [9.29, 5.01, 14.635], [3.414, 1.704, 19.344], [1.232, 0.8, 13.559], [6.669, 0.904, 15.041], [7.122, 6.011, 17.254], [1.438, 0.522, 16.464], [6.39, 7.271, 16.227], [2.23, 3.157, 19.202], [9.689, 2.597, 21.913], [3.593, 9.744, 18.436], [3.256, 9.488, 13.076]]}, "structure_after_r2SCAN": {"cell_angstrom": [10.5, 10.5, 31.0], "elements": "O O O O O Si Si O Si Si Si O Si Si O O O Si O Si Si O O Si Si Si O O O O O Si O O O O O O O O Si O O O Si O O O O O O O O Si O O O Si Si O Si Si Si O Si O Si O O O O O Hf O O O Hf O Hf O O O O O O O Hf O O O Hf Hf O O O O Hf O O O O O O Hf Hf O Hf O Hf O O Hf O O Hf Hf O O Hf O Hf O Hf O Hf O Hf O O Hf O Hf O O Hf O O O O O O O Hf Hf O O O O O Mo Mo Mo O O O O Mo O Mo Mo O O O O O O O O O O O Mo Mo O O O", "tags": "10101100000011110010110100110001001100111010000101011100101101001011011021122222121211221221222121211111111222211122211221121112221212122121121111111111111111111111111111111111", "positions_angstrom": [[0.519, 5.414, 12.148], [6.463, 9.793, 5.36], [8.33, 5.912, 12.306], [7.145, 3.904, 5.741], [5.67, 5.348, 12.471], [9.326, 0.792, 9.124], [5.062, 9.721, 6.198], [4.737, 3.018, 6.284], [2.286, 0.317, 6.278], [1.471, 7.931, 7.547], [6.609, 5.971, 8.633], [3.157, 4.156, 8.014], [2.102, 5.646, 11.86], [9.666, 5.917, 11.387], [1.221, 8.115, 9.113], [3.052, 4.575, 12.6], [5.326, 6.929, 8.259], [5.747, 4.28, 6.476], [2.52, 7.088, 12.43], [3.699, 2.698, 7.474], [0.298, 8.688, 10.296], [4.875, 3.246, 11.201], [3.79, 0.089, 5.642], [4.615, 4.151, 12.537], [8.681, 3.822, 6.309], [6.807, 9.943, 8.627], [9.888, 9.969, 9.891], [4.103, 8.495, 10.917], [4.597, 8.189, 6.088], [6.177, 4.528, 8.027], [0.676, 4.201, 8.653], [3.967, 2.231, 10.28], [8.748, 3.639, 7.929], [8.982, 10.395, 5.421], [6.591, 10.438, 18.182], [6.783, 5.906, 10.2], [1.889, 9.407, 6.989], [8.011, 6.479, 7.913], [9.75, 2.193, 9.844], [7.686, 0.735, 9.105], [2.151, 4.232, 9.273], [4.516, 2.015, 8.693], [4.911, 3.561, 14.018], [9.978, 0.842, 7.637], [9.97, 1.032, 6.021], [5.452, 10.163, 7.737], [8.366, 7.775, 5.598], [2.477, 2.888, 10.13], [2.732, 6.909, 7.294], [1.397, 9.174, 11.377], [0.962, 0.732, 5.414], [6.22, 7.19, 14.722], [3.785, 0.959, 11.263], [2.804, 8.59, 11.92], [9.45, 2.54, 5.662], [2.49, 1.681, 7.151], [6.467, 7.729, 12.062], [7.912, 9.303, 5.939], [5.666, 8.85, 11.256], [6.476, 9.046, 9.888], [9.066, 6.73, 6.653], [6.828, 6.198, 11.78], [4.341, 6.862, 6.949], [4.889, 5.607, 6.044], [4.317, 0.303, 12.683], [9.337, 5.275, 5.971], [9.737, 3.688, 9.194], [5.735, 10.152, 12.209], [0.046, 7.358, 6.983], [2.352, 5.515, 10.246], [9.319, 4.809, 10.26], [7.828, 9.237, 7.573], [9.849, 10.035, 24.053], [10.646, 9.892, 21.85], [7.767, 8.443, 20.188], [0.462, 1.285, 23.774], [7.18, 8.285, 25.144], [6.029, 3.035, 25.583], [4.589, 3.033, 24.064], [3.221, 10.027, 25.526], [1.97, 8.866, 17.756], [0.777, 6.536, 25.589], [1.965, 6.832, 21.977], [6.029, 6.538, 25.583], [1.08, 5.148, 19.73], [7.045, 3.387, 21.528], [7.181, 4.786, 25.149], [3.22, 6.53, 25.537], [1.898, 2.78, 21.444], [0.462, 4.784, 23.777], [9.846, 3.036, 24.056], [2.115, 8.785, 21.783], [3.184, 1.284, 23.578], [5.709, 4.783, 23.767], [3.22, 3.026, 25.542], [5.26, 8.235, 19.693], [9.848, 6.536, 24.052], [7.866, 9.272, 15.821], [0.777, 3.033, 25.593], [2.008, 10.906, 20.382], [3.448, 6.813, 17.973], [10.551, 7.895, 19.686], [2.74, 8.199, 19.992], [1.387, 6.954, 18.72], [9.426, 9.388, 20.253], [10.4, 10.474, 15.527], [0.273, 1.635, 20.726], [5.71, 8.282, 23.758], [4.592, 6.531, 24.063], [3.187, 8.271, 23.578], [8.468, 3.039, 25.521], [6.352, 8.057, 21.493], [3.829, 9.969, 21.988], [4.776, 6.644, 21.977], [1.929, 8.281, 25.162], [1.927, 4.78, 25.169], [8.437, 4.785, 23.564], [6.679, 9.948, 22.173], [5.387, 4.834, 21.218], [8.437, 1.289, 23.564], [7.178, 1.286, 25.147], [7.129, 6.133, 21.513], [7.16, 4.567, 18.029], [8.468, 10.036, 25.514], [1.434, 5.023, 21.787], [4.583, 3.028, 22.018], [3.532, 1.425, 21.354], [3.184, 4.773, 23.585], [0.778, 10.033, 25.59], [4.594, 10.032, 24.055], [0.942, 2.536, 19.014], [1.929, 1.281, 25.165], [6.536, 2.592, 18.445], [0.465, 8.286, 23.768], [8.589, 4.784, 21.286], [6.029, 10.035, 25.576], [8.469, 6.539, 25.516], [10.042, 6.03, 21.936], [8.439, 8.283, 23.561], [5.494, 1.063, 20.43], [0.564, 6.234, 17.033], [5.707, 1.285, 23.762], [7.14, 1.321, 21.766], [1.767, 10.766, 18.26], [8.582, 4.609, 19.323], [5.125, 8.533, 16.871], [2.748, 4.273, 17.631], [8.643, 1.224, 17.19], [8.755, 0.931, 20.748], [0.799, 1.823, 15.05], [5.499, 1.166, 18.548], [3.968, 8.405, 18.52], [5.766, 5.032, 19.301], [9.897, 7.437, 10.833], [10.417, 10.619, 18.98], [0.882, 3.717, 15.229], [10.281, 5.09, 15.886], [8.931, 4.328, 16.667], [8.68, 11.006, 15.688], [5.594, 2.314, 15.227], [4.582, 1.142, 14.008], [4.789, 1.649, 16.697], [3.329, 4.744, 20.484], [6.383, 3.624, 16.124], [9.469, 1.957, 14.62], [9.665, 6.065, 14.665], [3.624, 2.272, 19.301], [1.671, 1.481, 13.67], [7.055, 1.286, 14.889], [7.222, 6.561, 17.198], [1.766, 1.361, 16.517], [6.643, 7.889, 16.175], [2.449, 3.703, 19.184], [9.935, 3.203, 21.868], [3.882, 10.357, 18.43], [3.285, 9.604, 13.082]]}, "run_times": ["melt and quench of 2 cells with the learned potential PET-MAD, 64 runs (176 atoms): 2,245 to 7,920 s each on 4 vCPUs (AMD EPYC, Intel Xeon).", "r²SCAN relaxation, 128 runs (176 atoms): 134 to 1,519 s each on 16 vCPUs (AMD EPYC, Intel Xeon).", "HSE06 single point, 4 runs (176 atoms): 613 to 1,022 s each on 16 vCPUs (AMD EPYC, Intel Xeon)."]}